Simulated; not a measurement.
{"formula": "Na3Ni2GaO6", "space_group": "C2/m", "property": "refractive index and optical absorption", "method": {"name": "r²SCAN+U by independent particles, moved to HSE06's gap, without excitons, local fields, phonons or spin–orbit coupling", "program": "dft", "known_error": "We have no test on magnets, and in our tests on 54 other crystals with direct gaps over 1.2 eV, it missed the refractive index measured below the gap by 3% on average."}, "notes": ["The onsets share the error of HSE06's gap. In our tests on 44 magnetic insulators of 3d metals, HSE06 missed the measured gap, mostly an edge of absorption, by 0.7 eV on average, and was usually too wide.", "The remaining notes are on the crystal's structure and ground state.", "In our tests on oxides, the gap in r²SCAN with a U missed measured ones by 0.5 eV on average, and was about as often too wide as too narrow.", "r²SCAN+U can choose the wrong magnetic order, or give one to a crystal that really has none."], "caution": "Some of these results are doubtful; see the notes after them.", "structure": {"cell": {"a": 5.297, "b": 8.601, "c": 5.595, "beta": 110.2}, "sites": [["Na", "2a", 0, 0, 0], ["Na", "4g", 0, 0.3313, 0], ["Ni", "4h", 0, 0.1673, 0.5], ["Ga", "2d", 0, 0.5, 0.5], ["O", "4i", 0.2195, 0, 0.6922], ["O", "8j", 0.2166, 0.3299, 0.7006]], "relaxed_in": "r²SCAN+U (U = 2.4 eV on Ni)", "starting_structure": "a calculated one from the Alexandria database"}, "values": {"refractive_index_at_long_wavelengths": 2.1, "electronic_permittivity": 4.43, "refractive_index_at_589_nm": 2.26, "refractive_index_at_589_nm_by_polarisation": {"at 9° from c": 1.93, "nearly perpendicular to the bc plane": 2.28, "along b": 2.52}, "birefringence_at_long_wavelengths": 0.455, "birefringence_at_589_nm": 0.588, "abbe_number": null, "onset_of_direct_absorption_at_1_per_μm_eV": 2.45, "onset_above_band_gap_eV": 0.12, "onset_of_direct_absorption_at_10_per_μm_eV": 3.3, "direct_absorption_at_589_nm_per_μm": 0, "efficiency_of_an_ideal_solar_cell_0.5_μm_thick_by_direct_absorption_percent": 12.4}, "ground_state": {"method": "r²SCAN+U", "program": "dft", "energy_above_hull_meV_per_atom": 9, "magnetic_order": "antiferromagnetic"}, "notes_on_the_results": {"notes": ["Every transition is moved up by 1.52 eV, which makes the least direct gap 2.45 eV, as in HSE06. The band gap in HSE06 is 2.33 eV, and without phonons nothing is absorbed between the two.", "The transition across r²SCAN+U's least direct gap is weak: its Kane energy 2|p|²/m is 0.05 eV, as a mean over polarisations. The first transition at that point whose mean Kane energy is 1 eV or more lies 3.02 eV higher.", "Some polarisation reaches 1 per μm at 2.45 eV, and at 2.82 eV all of them do, a spread of 0.37 eV. The first polarisation lies along a and the last nearly perpendicular to the ab plane, 81° apart.", "Up to 9 eV, the mean ε₂, smoothed by 0.1 eV, has peaks of 0.93 at 2.8 eV, 5.0 at 4.2 eV and 5.4 at 5.5 eV.", "The mean index rises by 0.2166 from 656 to 486 nm, for an Abbe number of 5.8, which doesn't count, since the crystal absorbs at or near those wavelengths.", "Sunlight (AM1.5G) offers 8.4 mA/cm² above the band gap of 2.33 eV, of which a film 500 nm thick on a mirror, with no reflection at its front, absorbs 6.7 by direct transitions. With only the radiative loss of a perfect absorber with that gap, a film's efficiency would be 12.4%. That is as uncertain as the absorption near the edge.", "The shift exceeds the gap that it corrects, so the strength of the absorption near the edge is uncertain. Where that absorption is strong, the index is uncertain too, even at long wavelengths. In a magnet one shift for all transitions is crude, and those within an ion's own shell, which colour many such crystals, are missing."]}, "run_times": {"this_property": ["HSE06 single point with band energies (24 atoms, 36 k-points, bands at 6 k-points, spin-polarised): 83 s on 16 vCPUs (Intel Xeon).", "r²SCAN+U single point with independent-particle optics (24 atoms, 180 k-points, 45-point k-mesh for the optics, 191 bands, k·p interpolation between the k-points, spin-polarised): 1.8 min on 16 vCPUs (Intel Xeon).", "r²SCAN+U single point with independent-particle optics (24 atoms, 180 k-points, 1 k-point for the optics, 50 empty bands, spin-polarised): 56 s on 16 vCPUs (Intel Xeon).", "Together these used 65 vCPU-minutes."]}}